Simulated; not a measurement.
{"formula": "Cu4Au2Al", "space_group": "Cmmm", "property": "relaxed structure and formation energy", "method": {"name": "r²SCAN", "program": "dft", "known_error": "On alloys and other crystals with few anions or none in our tests, it missed measured formation enthalpies by 0.05 eV per atom and volumes by 1.5% on average. Its competing phases and elements may have used any of our builds. Put on one zero, their energies agreed within 0.13 meV per atom in nine of ten, but about one magnetic run in fifty ended in another state."}, "notes": ["A learned potential took the relaxation's first steps, and DFT finished it. No distortion of lower symmetry was looked for, except any that an order of spins or orbitals brings, so the crystal may be unstable against one.", "The values with spin–orbit coupling rest on a further run, with no atom moved. All the others leave it out.", "The hull is built from a list of measured and predicted phases of these elements, in the same method. Most of those were relaxed by a learned potential and then loosely by DFT, which in a few left the potential's cell as it was.", "In our tests the cohesive energies of 22 transition metals missed by 0.4 eV per atom on average, and a compound carries its elements' errors in proportion.", "The states at the Fermi level are averaged over about 0.1 eV.", "A label such as Cu1 counts that element's sites, in the structure's order.", "The formation energy is relative to fcc Cu, fcc Au and fcc Al.", "Our list of phases has no other structure of this formula, so none was compared."], "structure": {"cell": {"a": 6.903, "b": 8.126, "c": 3.539}, "sites": [["Cu", "4e", 0.25, 0.25, 0], ["Cu", "4j", 0, 0.2299, 0.5], ["Au", "4h", 0.2903, 0, 0.5], ["Al", "2a", 0, 0, 0]], "relaxed_in": "r²SCAN", "before_relaxation": {"source": "a calculated one from the Alexandria database", "space_group": "Cmmm", "cell": {"a": 6.884, "b": 8.223, "c": 3.654}, "sites": [["Cu", "4e", 0.25, 0.25, 0], ["Cu", "4j", 0, 0.2283, 0.5], ["Au", "4h", 0.289, 0, 0.5], ["Al", "2a", 0, 0, 0]]}}, "values": {"formation_energy_eV_per_atom": -0.096, "energy_above_hull_meV_per_atom": 63, "cohesive_energy_eV_per_atom": 3.81, "band_gap_eV": 0.0, "states_at_fermi_level_per_eV_per_atom": 0.34, "unenhanced_sommerfeld_coefficient_mJ_per_K2_per_mol_of_atoms": 0.79, "density_g_per_cm3": 11.3, "volume_Å3_per_atom": 14.18, "magnetic_order": "none", "formation_energy_with_spin_orbit_eV_per_atom": -0.106, "band_gap_with_spin_orbit_eV": 0.0, "states_at_fermi_level_with_spin_orbit_per_eV_per_atom": 0.34, "dimensions_of_bonding": 3, "is_polar": false, "nearest_neighbours_Å": {"Cu–Cu": 2.48, "Cu–Al": 2.57, "Cu–Au": 2.63}, "neighbours": {"Cu1": "4 Cu at 2.48 Å, 2 Al at 2.67 Å and 4 Au at 2.71 Å", "Cu2": "4 Cu at 2.48 Å, 2 Al at 2.57 Å and 4 Au (2 at 2.63 and 2 at 2.74 Å)", "Au": "8 Cu (2 at 2.63, 4 at 2.71 and 2 at 2.74 Å), 2 Al at 2.67 Å and 1 Au at 2.89 Å", "Al": "8 Cu (4 at 2.57 and 4 at 2.67 Å) and 4 Au at 2.67 Å [cuboctahedron]"}, "shortest_distances_of_other_pairs_Å": {"Al–Al": 3.54}, "lowest_mixture_of_other_formulas": [{"formula": "Cu2AuAl", "space_group": "Pmmn", "share_of_atoms": 0.5, "formation_energy_eV_per_atom": -0.245, "structure_is_by_analogy": true}, {"formula": "Cu3Au", "space_group": "Pm-3m", "share_of_atoms": 0.357, "formation_energy_eV_per_atom": -0.041, "structure_is_from": "the Materials Project"}, {"formula": "Cu3Au4Al", "space_group": "I4/mmm", "share_of_atoms": 0.143, "formation_energy_eV_per_atom": -0.16, "structure_is_from": "Alexandria"}], "energy_above_that_mixture_meV_per_atom": 63}, "notes_on_the_results": {"notes": ["No lower state came from starting with parallel spins."]}, "run_times": {"relaxation_and_ground_state": ["The learned potential PET-MAD, first guess at the structure, which DFT may not use (7 atoms): 17 s on 4 vCPUs (AMD EPYC).", "r²SCAN single point, 5 runs (7 atoms): from 9 s (120 k-points, spin-polarised) to 19 s (882 k-points) on 4 vCPUs (AMD EPYC), summing to 64 s.", "r²SCAN relaxation (7 atoms, 360 k-points, 6 steps): 19 s on 4 vCPUs (AMD EPYC).", "r²SCAN relaxation (7 atoms, 882 k-points, 5 steps): 14 s on 16 vCPUs (AMD EPYC).", "r²SCAN single point with band energies (7 atoms, 432 k-points, bands at 334 k-points): 13 s on 16 vCPUs (AMD EPYC).", "r²SCAN single point with density of states (7 atoms, 216 k-points, 1,728-point k-mesh for the density of states): 19 s on 4 vCPUs (AMD EPYC).", "r²SCAN+SOC single point with density of states (7 atoms, 216 k-points, 1,728-point k-mesh for the density of states): 24 s on 16 vCPUs (AMD EPYC).", "Together these used 22 vCPU-minutes."]}}